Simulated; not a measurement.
{"formula": "GdAg2", "space_group": "I4/mmm", "property": "relaxed structure and ground state", "method": {"name": "B3LYP", "program": "dft", "in_general": "The crystal is relaxed with density functional theory in a plane-wave PAW code, using B3LYP, a hybrid functional that was fitted to molecules, with a fifth of exact exchange, with spin. DFT starts from a learned potential's guess (PET-MAD or PET-OMat) where that lies near the starting structure, and from the starting structure too where the guess goes far. A few collinear magnetic orders are tried wherever a moment survives, and the relaxation keeps the starting symmetry unless such an order lowers it. All this is at 0 K, for perfectly ordered crystals, without zero-point energy, spin–orbit coupling, a Hubbard U or long-range dispersion forces. Here r²SCAN relaxes each crystal first and searches its magnetic orders. B3LYP then relaxes it again on a coarser k-mesh, and its energy is corrected to the usual mesh by the change that r²SCAN shows between the two. In HSE06, where we tested it, that leaves an error of about 2 meV per atom in an insulator, and up to 20 in a metal. Where both functionals give a crystal no moments and a gap of over 0.15 eV, and r²SCAN shows that the coarser mesh displaces its structure, that is corrected in the same way."}, "notes": ["B3LYP began from r²SCAN's result, and ran on a coarser k-mesh. Its energy is corrected to the usual mesh by the change that r²SCAN shows between the two, which in a metal leaves it uncertain by 5 to 20 meV per atom."], "structure": {"cell": {"a": 3.864, "c": 9.357}, "sites": [["Gd", "2a", 0, 0, 0], ["Ag", "4e", 0, 0, 0.3311]], "relaxed_in": "B3LYP", "starting_structure": "a measured one from the Crystallography Open Database", "before_relaxation": {"space_group": "I4/mmm", "cell": {"a": 3.743, "c": 9.352}, "sites": [["Gd", "2a", 0, 0, 0], ["Ag", "4e", 0, 0, 0.327]]}}, "values": {"volume_Å3_per_atom": 23.29, "density_g_per_cm3": 8.86, "formation_energy_eV_per_atom": -0.337, "band_gap_eV": 0.0, "magnetic_order": "antiferromagnetic", "net_spin_moment_μB_per_formula_unit": 0.0, "largest_atomic_spin_moment_μB": 7.13}, "measured": ["Measured at an unlisted temperature: a = 3.743 Å and c = 9.352 Å (Gignoux et al., Journal of Magnetism and Magnetic Materials, 1991; COD 1509804). The relaxed volume is 6.6% larger. In the measured cell, the relaxed fractional coordinates put every atom within 0.04 Å of its measured place."], "notes_on_the_results": {"notes": ["Relaxed GdAg₂: space group I4/mmm, 3 atoms in the primitive cell, 23.29 Å³ per atom, 8.86 g/cm³", "Neighbours: Gd has 10 Ag (2 at 3.10 and 8 at 3.16 Å). Ag has 5 Gd (1 at 3.10 and 4 at 3.16 Å) and 5 Ag (4 at 3.13 and 1 at 3.16 Å). The shortest Gd–Gd distance is 3.86 Å.", "Formation energy: −0.337 eV per atom, from ferromagnetic hcp Gd (space group P6_3/mmc) and fcc Ag (space group Fm-3m).", "Magnetism: antiferromagnetic, with no net moment. Spins are opposed in all of the Gd–Gd pairs at 3.86 Å and in half at 5.42 Å. The spins form alternating (110) layers, 2.7 Å apart. The moments within atomic spheres, whose radii are about 0.4 of each atom's shortest bond and so grow with it, are Gd ±7.13 μB. r²SCAN searched the magnetic orders from four collinear starts, and its best with opposed spins was then relaxed in B3LYP, as were parallel spins. In B3LYP it lies 25 meV per Gd below them, give or take 60 on these k-meshes, which is too little to rank them. In r²SCAN itself, the best order with opposed spins lies 14.4 meV per Gd below parallel spins.", "This order strains the crystal by up to 0.3%, which is averaged out in the structure above.", "r²SCAN had relaxed the crystal to 21.76 Å³ per atom.", "Band gap (B3LYP): none, so it is a metal."]}, "run_times": {"this_calculation": ["r²SCAN single point, 9 runs (spin-polarised): from 4 s (3 atoms, 147 k-points) to 18 s (3 atoms, 3,087 k-points) on 4 vCPUs (AMD EPYC), summing to 74 s.", "r²SCAN single point, 2 runs (6 atoms, spin-polarised): 6 s (9×9×9 k-mesh) and 9 s (1,944 k-points) on 16 vCPUs (AMD EPYC).", "r²SCAN relaxation (3 atoms, 576 k-points, spin-polarised, 5 steps): 7 s on 4 vCPUs (AMD EPYC).", "r²SCAN relaxation, 2 runs (spin-polarised, 4 steps): 16 s (6 atoms, 1,944 k-points) and 20 s (3 atoms, 3,888 k-points) on 16 vCPUs.", "B3LYP single point, 4 runs (spin-polarised): from 99 s (6 atoms, 90 k-points) to 2.5 h (3 atoms, 512 k-points) on 16 vCPUs, summing to 4.7 h.", "PBEsol+U single point, 4 runs (spin-polarised): from 3 s (6 atoms, 3×3×3 k-mesh) to 4 s (3 atoms, 32 k-points) on 4 vCPUs (AMD EPYC), summing to 14 s.", "PBEsol+U search for the lowest filling of the orbitals, 2 runs (spin-polarised, light settings): 1 s (3 atoms, 32 k-points) and 4 s (6 atoms, 3×3×3 k-mesh) on 4 vCPUs (AMD EPYC).", "B3LYP relaxation, 2 runs (spin-polarised): 8.3 min (6 atoms, 90 k-points, 6 steps) and 11 h (3 atoms, 512 k-points, 8 steps) on 16 vCPUs.", "Together these used 259 vCPU-hours."]}}